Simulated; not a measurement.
{"material": "6 layers of MoS₂, stacked as AbA BcB CaC AbA CaC BcB", "series": ["6 layers of MoS₂: the stacking changes"], "method": "Plane-wave PAW DFT in VASP, with static nuclei and a dipole correction, for a free-standing stack. It's relaxed in r²SCAN+rVV10 at 380 eV and 12×12 k-points, and again in each of rev-vdW-DF2, optB86b-vdW and LDA, on that method's own lattice. The lattice is the lone layer's. HSE06-D3(BJ) gives single points on the r²SCAN+rVV10 structures, at 350 eV and 6×6 k-points. Levels are generalised Kohn–Sham ones, on the mesh and the lines of symmetry, or for HSE06 on its mesh and at the main method's edges and valleys. Spin–orbit coupling is left out unless it's named, and starts with spin were tried in r²SCAN+rVV10. Each layer's type of structure is assumed, and it may never have been made in that form. The stacking is chosen, and keeps its threefold symmetry. It needn't be the lowest. The FFT grids are set by hand, so that compared runs share them, and VASP warns wherever one is under its accurate size.", "definitions": "A stacking's letters are its planes' sites from the bottom, with capitals for the anions and a space between layers. Two layers are parallel if the sites run the same way from the first plane of each to its second. The binding energy is against the layers alone on the same lattice, per area of one interface, and a spacing is between the facing planes of atoms. The potential's step is the electrostatic potential in the vacuum above less that below, and so is positive where the dipole points up. An electron's vacuum level is that much higher below than above. The polarisation is the dipole per area, which is ε₀ times the step. The moved electrons are those that cross the middle of a gap as the layers are put together.", "known_errors": ["Against measurements, r²SCAN+rVV10's mean absolute error, as a share of their mean, is 16% for the steps of BN's and four dichalcogenides' parallel stacks of 2 to 6 layers (chiefly Wang et al., arXiv:2108.07659, and Cao et al., arXiv:2407.20303; 14 values, mostly too low; 18% in changes between like cases, with 13 of 16 the right way; mark met); 0.3% for hexagonal layers' lattice constants, against their bulk crystals' (11 values, mostly too high; 2.2% in changes between like cases, with 53 of 53 the right way; mark met); 1.6% for the distances between layers' middles, against their bulk crystals' (13 values, mostly too high; 3.4% in changes between like cases, with 67 of 67 the right way; mark met). The marks are our own, and were set beforehand.", "r²SCAN+rVV10's steps are 10% off measured ones in bilayers and 20% in thicker stacks, for BN and dichalcogenides. It puts MoS₂'s above those of WS₂, MoSe₂ and WSe₂, where the one study of all four puts it lowest.", "The LDA has no long-range dispersion. Its binding energies in an early sample of bilayers differ from r²SCAN+rVV10's by 34% (144 cases, mostly below, and 50% at worst).", "Band edges and gaps weren't checked against measurements. These methods' gaps, HSE06's included, are usually under a free layer's quasiparticle gap."], "layers": [{"layer": "MoS₂", "structure": "trigonal prismatic (H)", "r²SCAN+rVV10": {"own_lattice_constant_A": 3.171, "strain_percent": 0.0, "size_of_its_own_step_V": 0.0}}], "each_layer_against_the_one_below": ["parallel", "parallel", "parallel", "parallel", "parallel"], "lattice_constant_A": {"r²SCAN+rVV10": 3.171, "rev-vdW-DF2": 3.163, "optB86b-vdW": 3.161, "LDA": 3.12}, "binding_energy_meV_per_A2": {"r²SCAN+rVV10": 22.18, "LDA": 12.57}, "spacings_from_the_bottom_A": {"r²SCAN+rVV10": [3.104, 3.094, 3.093, 3.095, 3.105], "rev-vdW-DF2": [3.016, 3.015, 3.015, 3.015, 3.016], "optB86b-vdW": [3.037, 3.035, 3.036, 3.036, 3.037], "LDA": [2.888, 2.897, 2.899, 2.897, 2.888]}, "potential's_step_mV": {"r²SCAN+rVV10": -56.6, "rev-vdW-DF2": -63.5, "optB86b-vdW": -59.4, "LDA": -82.5, "HSE06-D3(BJ)": -51.9}, "methods_agree_on_its_sign": "yes", "polarisation_pC_per_m": {"r²SCAN+rVV10": -0.501, "rev-vdW-DF2": -0.562, "optB86b-vdW": -0.526, "LDA": -0.73, "HSE06-D3(BJ)": -0.46}, "rise_of_the_mean_potential_at_the_atoms_from_each_layer_to_the_next_mV": {"r²SCAN+rVV10": [-46.7, -55.9, -55.1, 54.5, 46.6], "rev-vdW-DF2": [-53.1, -63.3, -61.6, 61.5, 53.1], "rev-vdW-DF2 with spin–orbit coupling": [-53.1, -63.2, -61.6, 61.5, 53.0], "optB86b-vdW": [-50.2, -59.3, -57.8, 57.7, 50.2], "LDA": [-69.0, -83.1, -80.0, 80.6, 69.0], "HSE06": [-43.2, -51.3, -50.7, 50.1, 43.1]}, "electrons_moved_up_across_each_gap_1e12_per_cm2": {"r²SCAN+rVV10": [1.67, 1.76, 1.78, -1.77, -1.67]}, "gap_eV": {"r²SCAN+rVV10": 0.996, "rev-vdW-DF2": 0.89, "rev-vdW-DF2 with spin–orbit coupling": 0.861, "optB86b-vdW": 0.928, "LDA": 0.738, "HSE06": 1.413}, "valence_and_conduction_edges_against_the_vacuum_above_eV": {"r²SCAN+rVV10": [-5.435, -4.44], "rev-vdW-DF2": [-5.433, -4.543], "rev-vdW-DF2 with spin–orbit coupling": [-5.43, -4.569], "optB86b-vdW": [-5.413, -4.485], "LDA": [-5.295, -4.558], "HSE06": [-5.679, -4.266]}, "their_places": {"r²SCAN+rVV10": ["Γ, with 1%, 8%, 27%, 41%, 21% and 3% on the layers from the bottom", "K, with 100%, 0%, 0%, 0%, 0% and 0% on the layers from the bottom"], "rev-vdW-DF2 with spin–orbit coupling": ["Γ, with 1%, 6%, 26%, 42%, 22% and 3% on the layers from the bottom", "0.56 of the way from Γ to K, with 26%, 36%, 22%, 9%, 5% and 2% on the layers from the bottom"], "HSE06": ["Γ, with 1%, 8%, 27%, 40%, 21% and 3% on the layers from the bottom", "K, with 100%, 0%, 0%, 0%, 0% and 0% on the layers from the bottom"]}, "r²SCAN+rVV10_structure": {"cell_A": [[2.7463, -1.5856, 0.0], [2.7463, 1.5856, 0.0], [0.0, 0.0, 49.0]], "fractional_positions": {"S": "0.0000 0.0000 0.1511; 0.0000 0.0000 0.2147; 0.3333 0.3333 0.2781; 0.3333 0.3333 0.3417; 0.6667 0.6667 0.4048; 0.6667 0.6667 0.4684; 0.0000 0.0000 0.5316; 0.0000 0.0000 0.5952; 0.6667 0.6667 0.6583; 0.6667 0.6667 0.7219; 0.3333 0.3333 0.7853; 0.3333 0.3333 0.8489", "Mo": "0.3333 0.3333 0.1829; 0.6667 0.6667 0.3099; 0.0000 0.0000 0.4366; 0.3333 0.3333 0.5634; 0.0000 0.0000 0.6901; 0.6667 0.6667 0.8171"}}, "run_times": ["r²SCAN+rVV10 relaxation in VASP, 3 runs (3 atoms): 91 to 181 s each on 8 vCPUs (AMD EPYC).", "r²SCAN+rVV10 relaxation in VASP (18 atoms): 1,114 s on 16 vCPUs (AMD EPYC).", "r²SCAN+rVV10 single point and bands in VASP (18 atoms): 637 s on 32 vCPUs (AMD EPYC).", "rev-vdW-DF2 relaxation in VASP, 2 runs (3 atoms): 71 to 110 s each on 8 vCPUs (AMD EPYC).", "rev-vdW-DF2 relaxation in VASP (18 atoms): 378 s on 16 vCPUs (AMD EPYC).", "rev-vdW-DF2 single point and bands in VASP (18 atoms): 226 s on 32 vCPUs (Intel Xeon).", "rev-vdW-DF2 single point and bands with spin–orbit coupling in VASP (18 atoms): 1,649 s on 32 vCPUs (AMD EPYC).", "optB86b-vdW relaxation in VASP, 2 runs (3 atoms): 59 to 67 s each on 8 vCPUs (AMD EPYC).", "optB86b-vdW relaxation in VASP (18 atoms): 477 s on 16 vCPUs (AMD EPYC).", "optB86b-vdW single point and bands in VASP (18 atoms): 260 s on 32 vCPUs (Intel Xeon).", "LDA relaxation in VASP, 2 runs (3 atoms): 29 to 36 s each on 8 vCPUs (AMD EPYC, Intel Xeon).", "LDA relaxation in VASP (18 atoms): 900 s on 16 vCPUs (AMD EPYC).", "LDA single point and bands in VASP (18 atoms): 243 s on 32 vCPUs (AMD EPYC).", "r²SCAN+rVV10 single points with spin in VASP (18 atoms): 3,456 s on 16 vCPUs (Intel Xeon).", "r²SCAN+rVV10 single points of the layers, together and alone, in VASP (18 atoms): 767 s on 16 vCPUs (AMD EPYC).", "HSE06-D3(BJ) single point in VASP (18 atoms): 1,812 s on 32 vCPUs (Intel Xeon)."]}